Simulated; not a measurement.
{"formula": "C10H8N6Se2Zn", "space_group": "C2/c", "property": "relaxed structure and formation energy", "method": {"name": "r²SCAN+rVV10", "program": "dft", "known_error": "On molecular and organic crystals with hydrogen in our tests, none with a Hubbard U, it put 14 formation energies 0.1 eV per atom below their measured enthalpies, and made volumes 5% too small, on average. Its competing phases and elements may have used any of our builds. Put on one zero, their energies agreed within 0.13 meV per atom in nine of ten, but about one magnetic run in fifty ended in another state."}, "notes": ["The hull is built from a list of measured and predicted phases of these elements, in the same method. Most of those were relaxed by a learned potential and then loosely by DFT, which in a few left the potential's cell as it was.", "The formation energy leaves out zero-point energy, which matters with so much hydrogen.", "The cohesive energy is relative to free atoms, and not to free molecules.", "An organic compound can lie far above the hull and still keep, since its bonds change only over high barriers.", "The groups are judged by their atoms' distances, and leave out bonds to metals.", "A label such as C1 counts that element's sites, in the structure's order.", "Our list of phases has no other structure of this formula, so none was compared.", "In a crystal of molecules, the gap in r²SCAN+rVV10 was typically 35 to 45% narrower than by G₀W₀ in our tests."], "caution": "Some of these results are doubtful; see the notes after them.", "structure": {"cell": {"a": 13.869, "b": 5.944, "c": 17.21, "beta": 99.03}, "sites": [["Zn", "4e", 0, 0.2049, 0.25], ["C", "8f", 0.0652, 0.4985, 0.8856], ["C", "8f", 0.1, 0.0553, 0.63], ["C", "8f", 0.1113, 0.3114, 0.9232], ["C", "8f", 0.1772, 0.1997, 0.8853], ["C", "8f", 0.194, 0.2841, 0.8129], ["N", "8f", 0.0674, 0.0408, 0.1795], ["N", "8f", 0.0844, 0.4316, 0.3163], ["N", "8f", 0.1489, 0.4637, 0.7791], ["H", "8f", 0.0109, 0.4052, 0.41], ["H", "8f", 0.094, 0.2549, 0.9792], ["H", "8f", 0.2155, 0.0506, 0.9099], ["H", "8f", 0.2458, 0.2043, 0.7804], ["Se", "8f", 0.1489, 0.1996, 0.5557]], "relaxed_in": "r²SCAN+rVV10", "before_relaxation": {"source": "a measured one from the Crystallography Open Database", "space_group": "C2/c", "cell": {"a": 15.152, "b": 5.678, "c": 17.485, "beta": 94.98}, "sites": [["Zn", "4e", 0, 0.2056, 0.25], ["C", "8f", 0.064, 0.4829, 0.8784], ["C", "8f", 0.0974, 0.0649, 0.6306], ["C", "8f", 0.1107, 0.3069, 0.9148], ["C", "8f", 0.1781, 0.2232, 0.8808], ["C", "8f", 0.1957, 0.3181, 0.8105], ["N", "8f", 0.0638, 0.0297, 0.1785], ["N", "8f", 0.0806, 0.4309, 0.3124], ["N", "8f", 0.1478, 0.4907, 0.776], ["H", "8f", 0.0169, 0.4535, 0.4022], ["H", "8f", 0.0958, 0.2478, 0.9616], ["H", "8f", 0.2132, 0.1032, 0.9033], ["H", "8f", 0.2432, 0.2583, 0.7863], ["Se", "8f", 0.1487, 0.212, 0.5569]]}}, "values": {"formation_energy_eV_per_atom": 0.108, "energy_above_hull_meV_per_atom": 334, "cohesive_energy_eV_per_atom": 4.77, "band_gap_eV": 2.51, "gap_is_direct": false, "least_direct_gap_eV": 2.52, "density_g_per_cm3": 2.06, "volume_Å3_per_atom": 12.97, "magnetic_order": "none", "covalent_groups_of_non_metals_per_formula_unit": {"C4H4N2": 2, "CNSe": 2}, "dimensions_of_bonding": 0, "is_polar": false, "nearest_neighbours_Å": {"C–H": 1.08, "C–N": 1.17, "C–Se": 1.76, "Zn–N": 1.91}, "neighbours": {"Zn": "4 N (2 at 1.91 and 2 at 2.02 Å) [ZnN₄ tetrahedron, angles 96 to 119°]", "C1 and C5": "1 H at 1.08 to 1.09 Å, 1 N at 1.32 to 1.33 Å and 1 C at 1.39 to 1.40 Å (N–C–C 122 to 123°)", "C2": "1 N at 1.17 Å and 1 Se at 1.76 Å (N–C–Se 180°)", "C3 and C4": "1 H at 1.08 Å and 2 C at 1.37 to 1.40 Å (C–C–C 117 to 118°)", "N1": "1 C at 1.17 Å and 1 Zn at 1.91 Å (C–N–Zn 173°)", "N2": "1 C at 1.33 Å, 1 N at 1.33 Å (C–N–N 122°) and 1 Zn at 2.02 Å", "N3": "1 C at 1.32 Å and 1 N at 1.33 Å (C–N–N 118°)", "H1, H2, H3 and H4": "1 C at 1.08 to 1.09 Å", "Se": "1 C at 1.76 Å"}, "lowest_mixture_of_other_formulas": [{"formula": "C3H6N6", "space_group": "P2_1/c", "share_of_atoms": 0.463, "formation_energy_eV_per_atom": -0.23}, {"formula": "C", "share_of_atoms": 0.278}, {"formula": "Zn(NH3)2Se4", "space_group": "P2_1", "share_of_atoms": 0.161, "formation_energy_eV_per_atom": -0.381, "structure_is_from": "the Materials Project"}, {"formula": "NH3", "space_group": "P2_13", "share_of_atoms": 0.049, "formation_energy_eV_per_atom": -0.365, "structure_is_from": "the Materials Project"}, {"formula": "ZnSe", "space_group": "F-43m", "share_of_atoms": 0.049, "formation_energy_eV_per_atom": -0.828, "structure_is_from": "the Materials Project"}], "energy_above_that_mixture_meV_per_atom": 334}, "measured": ["Measured at an unlisted temperature: a = 15.152 Å, b = 5.678 Å, c = 17.485 Å and β = 94.98° (Reinert et al., Acta Crystallographica E, 2011; COD 2229928). The relaxed volume is 6.5% smaller. In the measured cell, the relaxed fractional coordinates put every atom but H within 0.20 Å of its measured place, and every H within 0.33 Å. A measured place of H is often rough, above all where it was found with X-rays, which hardly see H and put it too near the atom that it is bonded to. One C atom's nearest N in the measured crystal lies at 1.15 Å, and in the relaxed one those two lie 1.17 Å apart. Either the calculation or the measurement may be at fault, since published coordinates are often much less sure than the cell."], "notes_on_the_results": {"notes": ["DFT reaches this structure both by itself and after a learned potential has taken the relaxation's first steps. No distortion of lower symmetry was looked for, except any that an order of spins or orbitals brings, so the crystal may be unstable against one.", "Its volume ends 7% smaller and its cell's a ends 8% shorter than in the measured structure from which it began. The calculation leaves out thermal and zero-point expansion.", "The strongest bonds, judged by their lengths, form separate ZnC₁₀N₆H₈Se₂ groups, and the shortest contact between those is N–H at 2.39 Å. Between atoms other than H it is C–N at 3.29 Å.", "The formation energy is relative to hcp Zn, graphite, N₂ molecules, H₂ molecules and trigonal Se.", "No moments survive from a start with parallel spins.", "The band gap is indirect, from a point near k = (1, 0.29, 0) to the zone-boundary point k = (0.5, 0.5, 0). The least direct gap lies at the zone-boundary point k = (0.5, 0.5, 0). Here k is in the reciprocal axes of the conventional cell."]}, "run_times": {"relaxation_and_ground_state": ["The learned potential PET-MAD, first guess at the structure, which DFT may not use (54 atoms): 20 s on 4 vCPUs (Intel Xeon).", "r²SCAN+rVV10 single point, 2 runs (54 atoms, 12 k-points, spin-polarised): 16 to 18 s each on 16 vCPUs (Intel Xeon).", "r²SCAN+rVV10 relaxation, 5 runs (54 atoms): from 11 s (15 k-points, 2 steps) to 82 s (12 k-points, 19 steps) on 16 vCPUs, summing to 3.1 min.", "r²SCAN+rVV10 single point with band energies, 3 runs (54 atoms, 15 k-points): from 19 s (bands at 15 k-points) to 23 s (bands at 39 k-points) on 16 vCPUs (Intel Xeon), summing to 62 s.", "Together these used 76 vCPU-minutes."]}}